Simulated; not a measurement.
{"formula": "Ca4SiP", "space_group": "I4_1/amd", "property": "plasma frequency and Fermi velocity", "method": {"name": "r²SCAN", "program": "The DFT code and BoltzTraP2 26.3.1", "known_error": "In our tests on 28 metals, its plasma frequencies missed the measured ones by 13% in the median and were mostly too high, most of all in the magnets Fe and FeSn, at 1.7 and 2.6 times the measured."}, "notes": ["BoltzTraP2 interpolated the bands from 180 irreducible k-points. The sums over the Fermi surface are at 300 K, without spin–orbit coupling. The plasma frequency is Drude's, unscreened. All electrons are taken to have one mean free path λ, which isn't calculated. Correlations that make electrons heavier are left out."], "structure": {"origin_choice": 2, "cell": {"a": 6.976, "c": 13.972}, "sites": [["Ca", "16f", 0.2503, 0, 0], ["Si", "4a", 0, 0.75, 0.125], ["P", "4b", 0, 0.25, 0.375]], "relaxed_in": "r²SCAN", "starting_structure": "a calculated one from the Alexandria database"}, "values": {"plasma_frequency_eV": 2.53, "rms_fermi_velocity_1e5_m_per_s": 4.03, "resistivity_times_mean_free_path_1e-16_ohm_m2": 31.8, "lowest_plasma_frequency_eV": 2.22, "highest_plasma_frequency_eV": 2.67, "resistivity_times_mean_free_path_along_best_axis_1e-16_ohm_m2": 28.4, "resistivity_times_mean_free_path_along_worst_axis_1e-16_ohm_m2": 41.6}, "ground_state": {"method": "r²SCAN", "program": "dft", "energy_above_hull_meV_per_atom": 18, "magnetic_order": "none"}, "notes_on_the_results": {"notes": ["The plasma frequency is 2.67 eV in the ab plane and 2.22 along c, with a root mean square of 2.53. On their own k-mesh, these sums have 0.43 states per eV and atom at the Fermi level.", "The resistivity times λ is 28.4 × 10⁻¹⁶ Ω m² in the ab plane and 41.6 along c, with a harmonic mean of 31.8."]}, "run_times": {"this_property": ["r²SCAN single point with band energies (12 atoms, 147 k-points, bands at 30 k-points): 18 s on 4 vCPUs (Intel Xeon).", "r²SCAN single point with band energies, 4 runs (12 atoms, 147 k-points): from 7 s (bands at 66 k-points) to 34 s (bands at 320 k-points) on 16 vCPUs, summing to 64 s.", "BoltzTraP2, band interpolation and Boltzmann transport, 3 runs (12 atoms, 4 bands): from 2 s (30 irreducible k-points) to 3 s (180 irreducible k-points) on 4 vCPUs (AMD EPYC), summing to 8 s.", "Together these used 19 vCPU-minutes."]}}